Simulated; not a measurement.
{"formula": "Ge", "space_group": "P6_3/mmc", "property": "point defect", "of": {"defect": "interstitial H"}, "method": {"name": "r²SCAN supercell at one k-point, searched from several starting structures in PBEsol, corrected for its size, and set against HSE06's band edges", "program": "VASP 6.6.1, with our DFT code for the band edges and the permittivity, and pydefect 0.10.1 for the correction", "known_error": "Hydrogen's levels were 0.07 eV from measured ones on average in eight semiconductors; formation energies were 0.5 eV off for Schottky and Frenkel pairs, nearly all in halides, and a like calculation of neutral oxygen vacancies was 0.8 eV off; those tests had no host whose gap r²SCAN closes."}, "notes": ["H₂ is taken as no richer than at 1000 K and 1 bar, and all else is at 0 K."], "caution": "Some of these results are doubtful; see the notes after them.", "values": {"host_band_gap_eV": 0.39, "stable_charges": [1, -1], "further_charges_may_be_stable": true, "transition_levels": [{"charges": "+1/-1", "above_valence_band_eV": 0.08, "below_conduction_band_eV": 0.31}], "formation_energy_with_fermi_level_at_valence_band_top_eV": {"+1": 2.17, "-1": 2.33}, "formation_energy_with_fermi_level_in_mid_gap_eV": 2.14, "growth_for_these_energies": {"favours_the_defect": "most", "chemical_potentials_from_elements_at_0_K_eV": {"H": -0.71}, "in_equilibrium_with": ["H₂ gas at 1000 K and 1 bar"]}}, "structure": {"cell": {"a": 3.996, "c": 6.603}, "sites": [["Ge", "4f", "1/3", "2/3", 0.063]], "relaxed_in": "r²SCAN", "starting_structure": "a calculated one from the Materials Project"}, "ground_state": {"method": "r²SCAN", "program": "our DFT code", "energy_above_hull_meV_per_atom": 16, "magnetic_order": "none"}, "notes_on_the_results": {"notes": ["Charges from +1 to −1 were calculated, in a supercell of 48 atoms whose images lie 10.4 Å apart. There, at one mean-value k-point, away from Γ, VASP relaxed eleven defect structures with PBEsol, and then, with r²SCAN, the best at each charge that the defect held. A relaxation stops, often at its first step in the second functional, once it is predicted to gain under 4 meV more in the first or 8 meV in the second, and that gain is counted. One that runs out of steps may have up to 50 meV left. The size correction (after Kumagai and Oba) uses a static permittivity of 13.9 to 15.6 by axis, from our DFT code's perturbation theory with r²SCAN. That functional gives this crystal a direct gap of only 0.10 eV, so the permittivity is a rough one, from a coarse k-mesh that avoids the points of high symmetry.", "Aligned by the mean electrostatic potential, HSE06's valence-band top lies 0.11 eV below r²SCAN's, and its conduction-band bottom 0.17 eV above r²SCAN's, whose gap is 0.11 eV with the supercell's settings. Unless it is said below, a deep level stays put while those edges move, so its depth changes by that edge's shift.", "The level (+1/−1) takes more than one electron at once, but there the charge 0 lies 0.06 eV higher by a hydrogen-like estimate, so near that a negative U isn't shown.", "At a charge of +1, it has 2 Ge at 1.64 Å. At a charge of −1, it has 1 Ge at 1.64 Å.", "The level (+1/−1) lies so near the valence-band top that the charge +1 may not be stable. Only the nearest neighbours are listed, so longer bonds may be left out.", "The remaining notes are on the crystal's structure and ground state.", "Another structure of this formula, a measured one (COD 9011999) in space group Fd-3m, lies 15 meV per atom below the crystal.", "In r²SCAN, a gap as narrow as this crystal's is often half the real one, or less."]}, "run_times": {"this_property": ["Our DFT code, r²SCAN single point, 2 runs (4 atoms): 5 s (144 k-points) and 12 s (2,890 k-points) on 4 vCPUs (AMD EPYC).", "Our DFT code, HSE06 single point with band energies, 3 runs (4 atoms, 196 k-points): from 17 s (bands at 1 k-point) to 19 s (bands at 3 k-points) on 16 vCPUs (AMD EPYC), summing to 55 s.", "Our DFT code, r²SCAN single point with band energies (4 atoms, 320 k-points, bands at 4 k-points): 4 s on 4 vCPUs (AMD EPYC).", "Our DFT code, r²SCAN DFPT permittivity and Born charges with their ground state (4 atoms, 144 k-points): 2.2 min on 4 vCPUs (AMD EPYC).", "Our DFT code, r²SCAN DFPT Γ-point phonons with their ground state (4 atoms, 144 k-points): 3.0 min on 4 vCPUs (AMD EPYC).", "pydefect, finite-size charge corrections, 11 runs: 2 to 3 s each on 4 vCPUs (AMD EPYC), summing to 25 s.", "Its runs, timed or not, include those on the perfect crystal, and any on an element, but not those behind its hull of competing phases."]}}